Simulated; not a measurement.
{"formula": "SrCaNi4Ge2", "space_group": "P-6m2", "property": "plasma frequency and Fermi velocity", "method": {"name": "r²SCAN", "program": "The DFT code and BoltzTraP2 26.3.1", "known_error": "In our tests on 28 metals, its plasma frequencies missed the measured ones by 13% in the median and were mostly too high, most of all in the magnets Fe and FeSn, at 1.7 and 2.6 times the measured."}, "notes": ["BoltzTraP2 interpolated the bands from 1920 irreducible k-points. The sums over the Fermi surface are at 300 K, without spin–orbit coupling. The plasma frequency is Drude's, unscreened. All electrons are taken to have one mean free path λ, which isn't calculated. Correlations that make electrons heavier are left out."], "values": {"plasma_frequency_eV": 5.27, "rms_fermi_velocity_1e5_m_per_s": 5.91, "resistivity_times_mean_free_path_1e-16_ohm_m2": 10.9, "lowest_plasma_frequency_eV": 1.75, "highest_plasma_frequency_eV": 6.33, "resistivity_times_mean_free_path_along_best_axis_1e-16_ohm_m2": 7.62, "resistivity_times_mean_free_path_along_worst_axis_1e-16_ohm_m2": 75.4}, "structure": {"cell": {"a": 4.075, "c": 10.134}, "sites": [["Sr", "1a", 0, 0, 0], ["Ca", "1d", "1/3", "2/3", 0.5], ["Ni", "2g", 0, 0, 0.2938], ["Ni", "2h", "1/3", "2/3", 0.224], ["Ge", "2i", "2/3", "1/3", 0.259]], "relaxed_in": "r²SCAN", "starting_structure": "a calculated one from the Open Quantum Materials Database"}, "ground_state": {"method": "r²SCAN", "program": "dft", "energy_above_hull_meV_per_atom": 4, "magnetic_order": "none"}, "notes_on_the_results": {"notes": ["The plasma frequency is 6.33 eV in the ab plane and 1.75 along c, with a root mean square of 5.27. On their own k-mesh, these sums have 0.55 states per eV and atom at the Fermi level.", "The resistivity times λ is 7.62 × 10⁻¹⁶ Ω m² in the ab plane and 75.4 along c, with a harmonic mean of 10.9."]}, "run_times": {"this_property": ["r²SCAN single point with band energies, 2 runs (8 atoms, 400 k-points): 20 s (bands at 57 k-points) and 32 s (bands at 120 k-points) on 4 vCPUs (AMD EPYC).", "r²SCAN single point with band energies, 8 runs (8 atoms, 400 k-points): from 14 s to 26 s (both of those: bands at 960 k-points) on 16 vCPUs (AMD EPYC), summing to 2.6 min.", "BoltzTraP2, band interpolation and Boltzmann transport, 5 runs (8 atoms, 5 bands): from 6 s (57 irreducible k-points) to 39 s (1,920 irreducible k-points) on 4 vCPUs (AMD EPYC), summing to 65 s.", "Together these used 49 vCPU-minutes."]}}